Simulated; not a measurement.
{"formula": "Pd5Te2", "space_group": "C2/c", "property": "relaxed structure and formation energy", "method": {"name": "r²SCAN", "program": "our DFT code", "known_error": "On compounds other than oxides and halides in our tests, it missed measured formation enthalpies by 0.06 eV per atom and volumes by 1.6% on average. Its competing phases and elements may have used any of our builds. Put on one zero, their energies agreed within 0.13 meV per atom in nine of ten, but about one magnetic run in fifty ended in another state."}, "notes": ["The values with spin–orbit coupling rest on a further run, with no atom moved. All the others leave it out. In our tests on six compounds, our DFT code and VASP differed by 0.01 eV per atom on average in the coupling's effect on the formation energy.", "The hull is built from a list of measured and predicted phases of these elements, in the same method. Most of those were relaxed by a learned potential and then loosely by DFT, which in a few left the potential's cell as it was.", "In our tests the cohesive energies of 22 transition metals missed by 0.4 eV per atom on average, and a compound carries its elements' errors in proportion.", "The states at the Fermi level are averaged over about 0.1 eV.", "A label such as Pd1 counts that element's sites, in the structure's order.", "The formation energy is relative to fcc Pd (ferromagnetic in r²SCAN, unlike the real metal; the moments lower that metal by about 10 meV per Pd atom) and trigonal Te."], "values": {"formation_energy_eV_per_atom": -0.233, "energy_above_hull_meV_per_atom": 72, "cohesive_energy_eV_per_atom": 3.81, "band_gap_eV": 0.0, "states_at_fermi_level_per_eV_per_atom": 0.54, "unenhanced_sommerfeld_coefficient_mJ_per_K2_per_mol_of_atoms": 1.26, "density_g_per_cm3": 10.35, "volume_Å3_per_atom": 18.04, "magnetic_order": "none", "formation_energy_with_spin_orbit_eV_per_atom": -0.221, "band_gap_with_spin_orbit_eV": 0.0, "states_at_fermi_level_with_spin_orbit_per_eV_per_atom": 0.54, "dimensions_of_bonding": 3, "is_polar": false, "nearest_neighbours_Å": {"Pd–Te": 2.61}, "neighbours": {"Pd1": "2 Te at 2.61 Å and 8 Pd at 2.81 to 3.21 Å [2 more Te at 3.26 Å]", "Pd2": "3 Te (1 at 2.68, 1 at 2.70 and 1 at 2.82 Å) and 6 Pd at 2.81 to 2.92 Å [1 more Te at 3.58 Å]", "Pd3": "3 Te (1 at 2.61, 1 at 2.75 and 1 at 2.79 Å) and 7 Pd at 2.82 to 3.14 Å [1 more Te at 3.55 Å]", "Te": "7 Pd at 2.61 to 2.82 Å"}, "lowest_mixture_of_other_formulas": [{"formula": "Pd3Te2", "space_group": "R32", "share_of_atoms": 0.51, "formation_energy_eV_per_atom": -0.398, "structure_is_from": "OQMD"}, {"formula": "Pd5Te", "space_group": "C2/m", "share_of_atoms": 0.49, "formation_energy_eV_per_atom": -0.208, "structure_is_by_analogy": true}], "energy_above_that_mixture_meV_per_atom": 72}, "structure": {"cell": {"a": 12.107, "b": 6.794, "c": 6.241, "beta": 100.19}, "sites": [["Pd", "4e", 0, 0.0548, 0.25], ["Pd", "8f", 0.111, 0.278, 0.9494], ["Pd", "8f", 0.2348, 0.0279, 0.7067], ["Te", "8f", 0.1078, 0.3119, 0.5202]], "relaxed_in": "r²SCAN", "before_relaxation": {"source": "a calculated one from the Alexandria database", "space_group": "C2/c", "cell": {"a": 12.19, "b": 7.002, "c": 6.132, "beta": 101.04}, "sites": [["Pd", "4e", 0, 0.0511, 0.25], ["Pd", "8f", 0.1116, 0.2807, 0.9522], ["Pd", "8f", 0.2312, 0.0281, 0.6991], ["Te", "8f", 0.1081, 0.3165, 0.5149]]}}, "notes_on_the_results": {"notes": ["DFT reaches this structure both by itself and after a learned potential has taken the relaxation's first steps. No distortion of lower symmetry was looked for, except any that an order of spins or orbitals brings, so the crystal may be unstable against one.", "Through its 2 Te, Pd1 shares corners with 12 Pd (Pd–Te–Pd 67 to 166°). Through its 3 Te, Pd2 shares edges with 3 Pd, and corners with 12 Pd (Pd–Te–Pd 63 to 147°). Through its 3 Te, Pd3 shares edges with 2 Pd, and corners with 14 Pd (Pd–Te–Pd 63 to 166°).", "Another structure of this formula, one from OQMD in space group C2/m, lies 40 meV per atom below the crystal. That structure has a formation energy of −0.273 eV per atom and 17.5 Å³ per atom, and is listed with 14 atoms in its primitive cell. On its own mesh of k-points, that structure's gap is zero in r²SCAN.", "No lower state came from starting with parallel spins."]}, "run_times": {"relaxation_and_ground_state": ["The learned potential PET-MAD, first guess at the structure, which DFT may not use (14 atoms): 13 s on 4 vCPUs (Intel Xeon).", "Our DFT code, r²SCAN single point, 3 runs (14 atoms): from 14 s (135 k-points, light settings) to 17 s (48 k-points, spin-polarised) on 4 vCPUs (AMD EPYC), summing to 46 s.", "Our DFT code, r²SCAN single point, 3 runs (14 atoms): from 11 s (135 k-points, spin-polarised, light settings) to 21 s (384 k-points) on 16 vCPUs (AMD EPYC), summing to 45 s.", "Our DFT code, r²SCAN relaxation, 3 runs (14 atoms): from 7 s (72 k-points, 5 steps) to 27 s (180 k-points, 9 steps) on 16 vCPUs (AMD EPYC), summing to 54 s.", "Our DFT code, r²SCAN single point with band energies (14 atoms, 216 k-points, bands at 271 k-points): 34 s on 16 vCPUs (AMD EPYC).", "Our DFT code, r²SCAN single point with density of states (14 atoms, 84 k-points, 672-point k-mesh for the density of states): 17 s on 16 vCPUs (AMD EPYC).", "Our DFT code, r²SCAN+SOC single point with density of states (14 atoms, 84 k-points, 672-point k-mesh for the density of states): 74 s on 16 vCPUs (AMD EPYC).", "Together these used 64 vCPU-minutes."]}}